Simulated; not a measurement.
{"formula": "Hf2Ni2Bi", "space_group": "P4/mbm", "property": "electric field gradients and quadrupole couplings", "method": {"name": "r²SCAN", "program": "our DFT code", "known_error": "In our tests on 74 crystals, 83 quadrupole couplings of various elements lay typically 10% from the measured ones, and within 25% four times in five, though small ones can be far off."}, "notes": ["The gradients are for atoms at rest. Vzz is the tensor's principal value of largest size. A coupling is the size of eQVzz/h, for the isotope's tabulated quadrupole moment Q (Stone, IAEA, INDC(NDS)-0833, 2021, and for Bi arXiv:2503.19488). The gradients are calculated with harder PAW data than usual, which can change the gradients at elements other than Bi by about a tenth.", "Spin–orbit coupling is left out, which can move the gradients at and beside Hf and Bi. In our tests it moved some heavy elements' by next to nothing, and Bi's in Bi₂Se₃ by over half.", "The gradient at Ni is less sure than the known error says. In our repeats of gradients over 0.3 × 10²¹ V/m² that passed our other checks, our DFT code's and VASP's sizes differed by over a quarter at 17 of 48 sites of Ni and 12 of 44 of Ir, against 4% of all others."], "caution": "Some of these results are doubtful; see the notes after them.", "values": {"sites": {"Hf": {"Vzz_1e21_V_per_m2": -22.1, "asymmetry": 0.76, "isotope": "177Hf", "quadrupole_coupling_size_MHz": 1800, "highest_NQR_line_MHz": 362}, "Ni": {"Vzz_1e21_V_per_m2": 3.77, "asymmetry": 0.39, "isotope": "61Ni", "quadrupole_coupling_size_MHz": 14.8, "highest_NQR_line_MHz": 7.58}, "Bi": {"Vzz_1e21_V_per_m2": -19.0, "asymmetry": 0.0, "Vzz_axis": "along c", "isotope": "209Bi", "quadrupole_coupling_size_MHz": 194, "highest_NQR_line_MHz": 32.3}}}, "structure": {"cell": {"a": 6.906, "c": 3.662}, "sites": [["Hf", "4g", 0.1617, 0.6617, 0], ["Ni", "4h", 0.3765, 0.8765, 0.5], ["Bi", "2b", 0, 0, 0.5]], "relaxed_in": "r²SCAN", "starting_structure": "a calculated one from the Alexandria database"}, "ground_state": {"method": "r²SCAN", "program": "our DFT code", "energy_above_hull_meV_per_atom": 67, "magnetic_order": "none"}, "notes_on_the_results": {"notes": ["By Löwdin's projections, Bi's p orbital along the axis of Vzz holds 1.25 electrons, and the two across it 1.21 each on average. These counts move charge from anions to cations, so they compare only between sites with like neighbours, and to about 0.03 electron. In our tests an imbalance of under 0.2 electron followed the gradient poorly.", "At Hf and Ni, a coarser mesh of k-points may change the gradient by up to a quarter, or by 0.04 × 10²¹ V/m² where it is small."]}, "run_times": {"this_property": ["Our DFT code, r²SCAN single point with electric field gradients (10 atoms, 2,160 k-points, 800 eV cutoff): 74 s on 16 vCPUs (Intel Xeon).", "Our DFT code, r²SCAN single point with electric field gradients (10 atoms, 1,078 k-points, 800 eV cutoff): 3.9 min on 4 vCPUs (Intel Xeon).", "Our DFT code, r²SCAN single point (10 atoms, 504 k-points): 70 s on 4 vCPUs (Intel Xeon).", "Together these used 40 vCPU-minutes."]}}